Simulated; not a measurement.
{"formula": "La2PtAu", "space_group": "Amm2", "property": "optical response and colour of a metal", "method": {"name": "r²SCAN", "program": "dft", "known_error": "In our tests on 21 metals, its reflectance near 633 nm missed the measured one by 4 percentage points in the median, but by 19 to 28 in copper, TiN and AuAl₂, and in an earlier test by 38 in VN."}, "notes": ["The spectrum is that of independent particles, without local fields or spin–orbit coupling. The free electrons' damping isn't calculated, but taken as 0.1 eV. The transitions between bands are smeared by 0.1 eV, and their lifetimes, which would smooth peaks and dips, are left out.", "A reflectance is a flat surface's at normal incidence, and the colour is that of its mirror reflection in daylight. They and ε are means over polarisations. The film is free-standing and has that mean ε, and the sunlight is AM1.5G. The sphere is far smaller than the wavelength, and a value for a range is a mean over photon energy. The dip is the lowest clear local minimum from 390 to 750 nm, and its place is only rough.", "r²SCAN puts the filled d bands of Au too high, so any transitions from them begin too low, in a true metal by some tenths of an eV. r²SCAN misplaces the f levels of La, so the transitions from or to them are unreliable.", "The lowest plasmon is taken as the first energy at which ε₁ rises through zero with an ε₂ under 2, or under 5 if that zero is sharp. The strongest peak of energy loss can lie far higher. Over 8 eV ε₁ often grazes zero, so the plasmon can be many eV wide, and another zero could have counted. Its energy hasn't been tested against measurement."], "structure": {"cell": {"a": 4.639, "b": 4.003, "c": 11.401}, "sites": [["La", "2a", 0, 0, 0], ["La", "2b", 0.5, 0, 0.2715], ["Pt", "2a", 0, 0, 0.7311], ["Au", "2b", 0.5, 0, 0.5492]], "relaxed_in": "r²SCAN", "starting_structure": "a calculated one from the Open Quantum Materials Database"}, "values": {"unscreened_plasma_energy_of_free_electrons_eV": 4.78, "least_unscreened_plasma_energy_over_polarisations_eV": 4.57, "polarisation_of_plasmon_and_onset": "along a", "lowest_plasmon_eV": 12.01, "interband_onset_eV": null, "reflectance_percent": {"450 nm": 38, "550 nm": 42, "633 nm": 54, "650 nm": 55}, "permittivity_at_633_nm": {"ε1": -4.6, "ε2": 11}, "dip_in_reflectance": {"wavelength_nm": 500, "reflectance_percent": 34}, "interband_ε2": {"0.5 eV": 56, "0.75 eV": 29, "1 eV": 21, "1.25 eV": 17, "1.5 eV": 16, "2 eV": 10, "3 eV": 11, "5 eV": 6.7}, "plasmonic_quality_−ε1/ε2_at_633_nm": 0.42, "colour_CIELAB": {"L*": 72, "a*": 11, "b*": 7, "C*": 13}, "sunlight_absorbed_by_an_opaque_piece_percent": 43, "daylight_through_a_10_nm_film_percent": 45, "width_of_hyperbolic_range_eV": 0.0, "absorption_of_a_small_sphere_in_water_um2_per_um3": {"400 to 700 nm": 22, "700 to 1350 nm": 7.5}, "mean_interband_ε2_from_800_to_2500_nm": 25}, "ground_state": {"method": "r²SCAN", "program": "dft", "energy_above_hull_meV_per_atom": 13, "magnetic_order": "none"}, "notes_on_the_results": {"notes": ["The free electrons' plasma energy is 4.78 eV (5.1 along a, 4.6 along b and 4.6 along c). The plasmon is given for light polarised along a, where the crystal conducts best. That polarisation's ε₁ first rises through zero at 2.24 eV, but with an ε₂ of 8.5 that is too damped to count as a plasmon. The lowest zero that is sharp, or has little loss, is the plasmon at 12.01 eV.", "Up to 8 eV, the mean ε₂ of the transitions between bands has a local peak of 11 at 3.2 eV. For light polarised along a, the ε₂ of the transitions between bands is already over 1 at 0.3 eV, the lowest energy that is looked at, so no onset is given. A clear window, in which it stays under 1 just above the plasmon, is looked for only where the plasmon lies under 5 eV.", "At 633 nm, by axis, ε is −2.2 + 9.2i along a, −5.3 + 11i along b and −6.2 + 13i along c. Depending on the polarisation, it reflects 47% along a, 56% along b and 58% along c, a contrast of 12 points by the unrounded values.", "Between 0.5 and 5 eV, a small sphere of it in water absorbs with its most prominent peak at 2.26 eV, where its cross-section for each volume is 29 μm² per μm³ and ε is −1.2 + 6.7i for the polarisation that absorbs most. By 5 eV that cross-section has risen further, to 66. The sphere's plasmon needs ε₁ near −3.5 and a small ε₂.", "From 4.18 eV to 4.78 eV, ε₁ is negative for one polarisation and positive for another, and that is the widest of several such stretches. But to count as hyperbolic it has to be larger in size than ε₂ in both, and no such range is 0.05 eV wide. Within that stretch it comes nearest at 4.52 eV, where ε is −1.3 + 8.3i along a, 1.6 + 7.8i along b and −0.13 + 8.6i along c.", "The remaining notes are on the crystal's structure and ground state.", "The crystal lies 13 meV per atom above another structure of this formula, one from our own calculations in space group Pmma."]}, "run_times": {"this_property": ["r²SCAN single point with independent-particle optics (4 atoms, 576 k-points, 90 bands, k·p interpolation between the k-points): 95 s on 4 vCPUs (AMD EPYC)."]}}